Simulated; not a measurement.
{"formula": "Li2CuHgF6", "space_group": "P2_1/c", "property": "band gap", "method": {"name": "HSE06, without phonons or spin–orbit coupling, but for the values that name the coupling", "program": "dft", "known_error": "In our tests on 44 magnetic insulators of 3d metals, HSE06 missed the measured gap, mostly an edge of absorption, by 0.7 eV on average, and was usually too wide."}, "notes": ["Whether the gap is direct is judged in the zone of the magnetic cell, which is twice as large as the crystal's primitive cell and folds its bands.", "Excitations within a partly filled d shell can absorb light far below this gap.", "That is with the moments along c, and is only an estimate, since a magnet's band edges may be other states in the two methods.", "The remaining notes are on the crystal's structure and ground state.", "r²SCAN can choose the wrong magnetic order, or give one to a crystal that really has none."], "structure": {"cell": {"a": 5.263, "b": 5.318, "c": 9.468, "beta": 119.64}, "sites": [["Li", "4e", 0.2769, 0.0037, 0.7487], ["Cu", "2a", 0, 0, 0], ["Hg", "2d", 0.5, 0, 0.5], ["F", "4e", 0.0345, 0.1869, 0.4154], ["F", "4e", 0.2391, 0.6374, 0.4196], ["F", "4e", 0.4, 0.1579, 0.2504]], "relaxed_in": "r²SCAN", "starting_structure": "a calculated one from the Alexandria database"}, "values": {"band_gap_eV": 4.09, "gap_type": "direct", "least_direct_gap_eV": 4.09, "band_gap_with_spin_orbit_eV": 4.08, "sizes_of_the_largest_moments_within_atomic_spheres_μB": {"Cu": 0.82}}, "ground_state": {"method": "r²SCAN", "program": "dft", "energy_above_hull_meV_per_atom": 49, "band_gap_eV": 1.79, "band_gap_with_spin_orbit_eV": 1.77, "magnetic_order": "antiferromagnetic"}, "notes_on_the_results": {"notes": ["The gap with spin–orbit coupling is HSE06's, less the 0.01 eV that the coupling takes from the gap in r²SCAN on this structure."]}, "run_times": {"this_property": ["HSE06 single point with band energies (40 atoms, 18 k-points, bands at 7 k-points, spin-polarised): 76 s on 32 vCPUs (Intel Xeon)."]}}